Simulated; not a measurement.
{"step": "CH3CH2CH3* → CH3CH2CH2* + H*", "face": "C49-TiSi₂(021)", "about": "Part of a network of reactions for the thermal atomic layer deposition of TiSi2 on itself. The slab was cut from the crystal at rev-vdW-DF2's lattice (a = 3.537, b = 13.585, c = 3.572 Å), and is 8.6 Å thick, with its lowest 56% of atoms held and Si outermost. In rev-vdW-DF2 it had the lowest surface energy, by only 0.1%, of 34 endings of 9 low-index faces that aren't polar, each in its smallest cell, at chemical potentials midway between those of the film's equilibria with its two neighbouring solids. In rev-vdW-DF2's tests of this slab with Cl, CO and an adatom, a finer k-mesh than the energies' moved an energy of adsorption by up to 0.010 eV (0.7%), a wider cell (where the site was the same) by 0.01 eV (0.8%), and more held layers by 0.04 eV (3.3%), where the percentages are of those energies' mean size. By rev-vdW-DF2's static energies this ending would take up more Si even at the film's Si-poor limit, so a lone fragment here binds to a face that would probably be partly covered. The solid TiSi2 of a cycle's reactions is the usual form, against which this one's static energy is -0.015 eV an atom in rev-vdW-DF2. The film is taken to be this form of the crystal, though it may grow in another, or be amorphous.", "method": "Plane-wave PAW DFT in our DFT code. rev-vdW-DF2 made the structures and vibrations, from starts that learned potentials proposed, and r²SCAN+rVV10, optB88-vdW and RPBE are single points on those structures. optB88-vdW is close kin to rev-vdW-DF2, so their agreement shows little, and RPBE has no dispersion, so it binds large fragments too weakly. A star marks what is adsorbed. Each fragment is alone in its cell on a clean face, where a film that grows is crowded and rough. Energies are electronic, with no zero-point energy unless they say so. The slab is Ti30Si60, with its lowest 50 atoms held, in a cell of 1.36 nm² by 27.5 Å, with a dipole correction. Its k-mesh is 2×2 shifted for structures and 3×3 for energies, which are extrapolated from a Gaussian smearing of 0.2 eV. Each energy had a search for lower electronic states. rev-vdW-DF2's also tested for a magnet, and the other methods have spin only where it found one. Wavenumbers are with the slab held still, so by the reduced mass the stretch of a bond to one of its atoms is too low, by up to about half where that atom is much the lighter. Reactants and products are each at their lowest found, and apart, from runs that aren't among those timed here. Free molecules and solids were relaxed in rev-vdW-DF2 too, in cells and meshes of their own, and each method has one cutoff for them and the slab. Atoms count as bonded within 1.22 times the sum of their covalent radii plus 0.1 Å, and hollows of different stacking aren't told apart.", "search": "The learned potential PET-MAD began 18 scans and 40 guesses with the bonds half made, and refined the lowest, which it also tried at 24 other places. Another learned potential climbed from 32 copies of the lowest tops. DFT tried 3 of the lowest paths, and a lower one may exist. Moves between sites and conformers are taken to be faster than the step. One calculator jumped between all these structures, which is the likely cause of any warning on its trajectory's energy.", "known_errors": ["Against 15 barriers of small molecules on Ru, Rh, Ir and NiAl, derived from measurements (three are those of functionals that match molecular beams, one of them RPBE), the mean absolute error was 0.41 eV (46% of the mean size) in rev-vdW-DF2, 0.50 (55%) in r²SCAN+rVV10, 0.35 (39%) in optB88-vdW and 0.16 (18%) in RPBE. On average rev-vdW-DF2 put the 7 from the gas 0.56 eV (77%) too low, the 5 splittings on the surface 0.29 eV (31%) too low and the 3 recombinations 0.28 eV (22%) too high. In rev-vdW-DF2, 29 differences between them of over 0.2 eV (0.87 on average) were 58% off, and 86% had the right sign. So rev-vdW-DF2 missed our pass mark (0.2 eV and 25%, with differences under 50% off and 85% right in sign). RPBE met it. Trends between faces are barely tested. No measured case had a halogen, a precursor or a large ligand, or was on Mo or a silicide.", "A random 162 steps were searched again on PET-MAD alone, about three times as hard and from another seed. In rev-vdW-DF2 its top was over 0.1 eV lower (about 14% of a typical barrier) in 24, and that much higher in 11. Only 10 of the lower ones were converged saddles that lead to the products, and those were at most 0.5 eV lower.", "As a test of the program alone, VASP made r²SCAN+rVV10 single points on the same structures for 1099 steps of smaller fragments without spin. Its barriers differed from our DFT code's by a mean 0.004 eV (0.6% of their mean size), and by at most 0.03."], "outcome": "The top is a saddle that was converged on DFT's forces, with a negative curvature along its mode. DFT relaxations from its two sides gave the structures before and after it. Those could stop at 0.05 eV/Å, so either may be a shelf and no true minimum.", "top_above_the_reactants_eV": {"rev-vdW-DF2": 1.52, "r²SCAN+rVV10": 1.49, "optB88-vdW": 1.62, "RPBE": 1.76, "range": "0.27 eV, 17% of their mean size (0.13 eV without RPBE)"}, "top_above_the_free_molecule_eV": {"rev-vdW-DF2": 1.24, "r²SCAN+rVV10": 1.21, "optB88-vdW": 1.27, "RPBE": 1.9, "range": "0.69 eV, 49% of their mean size (0.06 eV without RPBE)", "signs": "agree"}, "reaction_energy_eV": {"rev-vdW-DF2": -0.52, "r²SCAN+rVV10": -0.7, "optB88-vdW": -0.44, "RPBE": -0.12, "range": "0.58 eV, 130% of their mean size (0.26 eV without RPBE)", "signs": "agree"}, "rates": {"about": "By transition-state theory, at kT/h over the highest in free energy of the top and the two sides, with no tunnelling, diffusion or count of equivalent paths. Where two fragments meet, a constant is per site, and is to be multiplied by both coverages. The adsorbate's atoms vibrate harmonically on a rigid slab, with imaginary modes and those under 50 cm⁻¹ raised to that, which understates the entropy of what is loosely bound.", "°C": [200, 300, 400], "forward": {"rev-vdW-DF2_zero_point_change_to_the_top_eV": -0.15, "rev-vdW-DF2_prefactor_over_the_top_at_300_°C_per_s": "6.6e+11", "log10_rate_constant_per_s": {"rev-vdW-DF2": [-2.8, -0.2, 1.6], "r²SCAN+rVV10": [-2.5, 0.0, 1.8], "optB88-vdW": [-3.9, -1.1, 0.8], "RPBE": [-5.4, -2.3, -0.2], "range": [2.9, 2.3, 2.0], "range_without_RPBE": [1.4, 1.1, 1.0]}}, "backward": {"rev-vdW-DF2_zero_point_change_to_the_top_eV": -0.03, "rev-vdW-DF2_prefactor_over_the_top_at_300_°C_per_s": "3.6e+13", "log10_rate_constant_per_s": {"rev-vdW-DF2": [-7.9, -4.1, -1.4], "r²SCAN+rVV10": [-9.5, -5.4, -2.5], "optB88-vdW": [-8.1, -4.3, -1.6], "RPBE": [-6.2, -2.7, -0.2], "range": [3.3, 2.7, 2.3], "range_without_RPBE": [1.6, 1.3, 1.1]}}, "from_the_gas": {"about": "Of an ideal gas that is trapped at every collision, and then either leaves or takes this step, on 15 sites a nm².", "collisions_per_site_and_s_at_10_Pa": [12000.0, 11000.0, 10000.0], "log10_chance_per_collision": {"rev-vdW-DF2": [-15.2, -12.9, -11.3], "r²SCAN+rVV10": [-14.9, -12.7, -11.1], "optB88-vdW": [-15.5, -13.2, -11.5], "RPBE": [-22.2, -18.7, -16.2], "range": [7.3, 6.0, 5.1], "range_without_RPBE": [0.6, 0.5, 0.4]}}}, "in_rev-vdW-DF2": {"apart": {"CH3CH2CH3*": "no bond to the slab", "CH3CH2CH2*": "C to 1 Si; H to 1 Ti", "H*": "H to 1 Si"}, "along_the_path": {"before": {"eV_against_the_top_on_the_structures_mesh": -1.47, "parting_C1–H3_Å": 1.1, "bonded": "no bond to the slab"}, "top": {"eV_against_the_top_on_the_structures_mesh": 0.0, "parting_C1–H3_Å": 1.5, "bonded": "C to 1 Si; H to 1 Si"}, "after": {"eV_against_the_top_on_the_structures_mesh": -1.29, "parting_C1–H3_Å": 2.35, "bonded": "C to 1 Si; H to 1 Si and 1 Ti"}}, "at_the_top": {"bonds_to_the_slab_Å": {"C1–Si(s)": [2.27], "H3–Si(s)": [1.61]}, "own_bonds_Å": {"C1–C5": 1.52, "C5–C8": 1.53}, "bader_charge_e": -0.41, "bader_charges_e": {"C1": -0.23, "C5": 0.06, "C8": 0.03}, "work_function_eV": {"clean": 4.95, "with_it": 4.42}, "largest_move_of_a_slab_atom_Å": 0.24, "wavenumbers_cm-1": "1203i 27 43 67 109 176 185 246 427 581 703 805 878 956 1013 1045 1094 1178 1276 1306 1362 1387 1430 1445 1453 1676 2916 2938 2941 2955 3007 3012 3013", "structure_Å": "C1 0.00 0.00 1.78; H2 -0.69 -0.86 1.86; H3 0.65 0.63 0.59; H4 -0.55 0.93 2.02; C5 1.28 -0.22 2.57; H6 1.83 -1.07 2.14; H7 1.94 0.66 2.47; C8 0.97 -0.48 4.04; H9 0.35 -1.39 4.16; H10 0.43 0.36 4.50; H11 1.90 -0.63 4.61; Si(s) -0.09 -0.35 -0.46"}}, "notes": ["In RPBE the reactant lies above the free molecule at this structure, so that method's rates here mean little.", "No barrier was sought between the gas and its adsorbed state."], "run_times": ["a search for a fragment's poses with the learned potential PET-MAD (101 atoms): 729 s on 16 vCPUs (AMD EPYC).", "a search for a step's saddles with the learned potential PET-MAD (101 atoms): 4,141 s on 16 vCPUs (Intel Xeon).", "rev-vdW-DF2 search for a saddle and its ends in our DFT code, with the learned potential PET-MAD choosing the steps, 2 runs (101 atoms): 872 to 1,096 s each on 16 vCPUs (AMD EPYC, Intel Xeon).", "rev-vdW-DF2 relaxation of a slab in our DFT code (90 atoms): 52 s on 16 vCPUs (Intel Xeon).", "rev-vdW-DF2 single point on a slab in our DFT code, with a search for lower electronic states, 3 runs (90 to 101 atoms): 22 to 964 s each on 16 vCPUs (AMD EPYC, Intel Xeon).", "r²SCAN+rVV10 single point on a slab in our DFT code, with a search for lower electronic states, 2 runs (90 to 101 atoms): 124 to 168 s each on 16 vCPUs (AMD EPYC).", "optB88-vdW single point on a slab in our DFT code, with a search for lower electronic states, 2 runs (90 to 101 atoms): 58 to 68 s each on 16 vCPUs (AMD EPYC, Intel Xeon).", "RPBE single point on a slab in our DFT code, with a search for lower electronic states, 2 runs (90 to 101 atoms): 38 to 49 s each on 16 vCPUs (AMD EPYC).", "searches for saddles and their ends with a learned potential, and not DFT (101 atoms): 26 s on one shared H100.", "rev-vdW-DF2 force constants of an adsorbate by finite differences in our DFT code, 2 runs (101 atoms): 531 to 1,106 s each on 16 vCPUs (AMD EPYC, Intel Xeon)."]}